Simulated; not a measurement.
{"material": "amorphous Si₀.₇Ge₀.₃O₂ on GaN", "family": "amorphous insulators on GaN and silicon carbide", "design": {"channel": "GaN", "host": "Si", "guest": "Ge", "share": 0.3, "nitrogen": 0}, "what": "one periodic stack of amorphous Si₀.₇Ge₀.₃O₂ and GaN(0001), with two interfaces", "formula": "Ga120Ge12H18N120O89Si28", "method": "Quenched from the melt with the learned potential PET-MAD, and partly relaxed in r²SCAN with the channel's inner planes held. The barriers use this stack's line-up, HSE06 edges for the channel, and dielectric-dependent PBE0 edges for the vibrating glass. The channel is two mirrored halves, whose backs are capped with hydrogen and face each other across a gap.", "check_against_measurements": {"summary": "Barriers for holes were compared with 18 photoemission values from three groups, mostly of simple oxides on GaN. A change of insulator within one group's values was 0.63 eV off, against 1.03 eV for predicting no change, but among the metal oxides alone it was hardly better than predicting no change. Barriers for electrons failed the same check (1.6 eV off, no better than no change), and oxynitrides, the interface's own dipole and the other properties are unchecked.", "properties": {"barrier for holes": {"bar": "missed, with an error in a change of 0.63 eV, where 0.5 was allowed and predicting no change gives 1.03", "least_change_taken_as_resolved": "0.65 eV"}}, "failed": {"barrier for electrons": "an error in a change of 1.63 eV, against a bar of 0.50 and 1.60 for predicting no change"}}, "known_limit": "Against 12 measured cases on GaN and SiC, ten of this method's conduction edges were within about 0.8 eV, as often high as low. MgO's was about 3 eV too low, and that of an oxide of Al and Ti 1.5 eV too high. So a change in the barrier for electrons between insulators was no better than predicting none.", "caveats": ["By our own rule, a cell is partly crystallised if its cations' strongest Bragg peak is over half a perfect crystal's. Glassy ones have 0.15 to 0.4 of it, and some lie between.", "The hybrid's gaps of these glasses can miss those of real films by about 2 eV either way. Silica's is 9.9 eV against a measured 8.9 (Afanas'ev and Stesmans, 2000), and MgO's barriers on GaN are 2.3 eV for holes and 0.1 for electrons, against a measured 1.2 and 2.8 (Supardan and colleagues, 2019)."], "against_photoemission": "This very pair wasn't compared. In the check's SiO₂ on GaN, the barrier for holes is within 0.1 eV of the median of 2 series of measurements (whose values span 1.2 eV). This design may miss by another amount.", "quench_ps": 13.8, "partly_crystallised": false, "strongest_bragg_peak_of_the_cations": 0.203, "barriers_ev": {"electrons": 2.552, "holes": 2.45}, "r2scan_gap_at_one_k_point_ev": 2.118, "largest_force_left_ev_angstrom": 0.082, "structure_from_learned_potential": {"lattice_angstrom": [[9.567, 5.524, 0.0], [-9.567, 5.524, 0.0], [0.0, 0.0, 47.625]], "sites_fractional": [["Ga", 0.0006, 0.5011, 0.588], ["Ga", 0.1686, 0.8399, 0.5833], ["Ga", 0.0077, 0.0146, 0.5913], ["Ga", 0.1692, 0.3388, 0.588], ["Ga", 0.3403, 0.6718, 0.5838], ["Ga", 0.3346, 0.1746, 0.5894], ["Ga", 0.5118, 0.5041, 0.5911], ["Ga", 0.6698, 0.8367, 0.5919], ["Ga", 0.4998, 0.0097, 0.5942], ["Ga", 0.6727, 0.3385, 0.5877], ["Ga", 0.8376, 0.6733, 0.5869], ["Ga", 0.8364, 0.1718, 0.589], ["N", 0.1707, 0.6715, 0.5764], ["N", 0.3361, 0.0055, 0.5763], ["N", 0.1705, 0.1733, 0.5741], ["N", 0.3442, 0.5075, 0.5762], ["N", 0.5032, 0.8441, 0.5779], ["N", 0.5044, 0.3362, 0.5755], ["N", 0.6695, 0.674, 0.5753], ["N", 0.8345, 0.0025, 0.5772], ["N", 0.6636, 0.1666, 0.5762], ["N", 0.8377, 0.5051, 0.5737], ["N", 0.0044, 0.8437, 0.5758], ["N", 0.0033, 0.337, 0.5742], ["Ga", 0.1658, 0.6658, 0.5335], ["Ga", 0.3364, 0.0031, 0.5347], ["Ga", 0.1668, 0.1668, 0.5344], ["Ga", 0.3351, 0.499, 0.5344], ["Ga", 0.5032, 0.8375, 0.5353], ["Ga", 0.5006, 0.3339, 0.5348], ["Ga", 0.6659, 0.6675, 0.535], ["Ga", 0.8337, 0.0002, 0.5358], ["Ga", 0.666, 0.1664, 0.5353], ["Ga", 0.8332, 0.5, 0.5338], ["Ga", 0.999, 0.8352, 0.5342], ["Ga", 0.0001, 0.3327, 0.5342], ["N", 0.0, 0.5, 0.5212], ["N", 0.1667, 0.8333, 0.5212], ["N", 0.0, 0.0, 0.5212], ["N", 0.1667, 0.3333, 0.5212], ["N", 0.3333, 0.6667, 0.5212], ["N", 0.3333, 0.1667, 0.5212], ["N", 0.5, 0.5, 0.5212], ["N", 0.6667, 0.8333, 0.5212], ["N", 0.5, 0.0, 0.5212], ["N", 0.6667, 0.3333, 0.5212], ["N", 0.8333, 0.6667, 0.5212], ["N", 0.8333, 0.1667, 0.5212], ["Ga", 0.0, 0.5, 0.4801], ["Ga", 0.1667, 0.8333, 0.4801], ["Ga", 0.0, 0.0, 0.4801], ["Ga", 0.1667, 0.3333, 0.4801], ["Ga", 0.3333, 0.6667, 0.4801], ["Ga", 0.3333, 0.1667, 0.4801], ["Ga", 0.5, 0.5, 0.4801], ["Ga", 0.6667, 0.8333, 0.4801], ["Ga", 0.5, 0.0, 0.4801], ["Ga", 0.6667, 0.3333, 0.4801], ["Ga", 0.8333, 0.6667, 0.4801], ["Ga", 0.8333, 0.1667, 0.4801], ["N", 0.1667, 0.6667, 0.4666], ["N", 0.3333, 1.0, 0.4666], ["N", 0.1667, 0.1667, 0.4666], ["N", 0.3333, 0.5, 0.4666], ["N", 0.5, 0.8333, 0.4666], ["N", 0.5, 0.3333, 0.4666], ["N", 0.6667, 0.6667, 0.4666], ["N", 0.8333, 1.0, 0.4666], ["N", 0.6667, 0.1667, 0.4666], ["N", 0.8333, 0.5, 0.4666], ["N", 0.0, 0.8333, 0.4666], ["N", 1.0, 0.3333, 0.4666], ["Ga", 0.1667, 0.6667, 0.4255], ["Ga", 0.3333, 1.0, 0.4255], ["Ga", 0.1667, 0.1667, 0.4255], ["Ga", 0.3333, 0.5, 0.4255], ["Ga", 0.5, 0.8333, 0.4255], ["Ga", 0.5, 0.3333, 0.4255], ["Ga", 0.6667, 0.6667, 0.4255], ["Ga", 0.8333, 1.0, 0.4255], ["Ga", 0.6667, 0.1667, 0.4255], ["Ga", 0.8333, 0.5, 0.4255], ["Ga", 0.0, 0.8333, 0.4255], ["Ga", 1.0, 0.3333, 0.4255], ["N", 0.0, 0.5, 0.4121], ["N", 0.1667, 0.8333, 0.4121], ["N", 0.0, 0.0, 0.4121], ["N", 0.1667, 0.3333, 0.4121], ["N", 0.3333, 0.6667, 0.4121], ["N", 0.3333, 0.1667, 0.4121], ["N", 0.5, 0.5, 0.4121], ["N", 0.6667, 0.8333, 0.4121], ["N", 0.5, 0.0, 0.4121], ["N", 0.6667, 0.3333, 0.4121], ["N", 0.8333, 0.6667, 0.4121], ["N", 0.8333, 0.1667, 0.4121], ["Ga", 0.0, 0.5, 0.371], ["Ga", 0.1667, 0.8333, 0.371], ["Ga", 0.0, 0.0, 0.371], ["Ga", 0.1667, 0.3333, 0.371], ["Ga", 0.3333, 0.6667, 0.371], ["Ga", 0.3333, 0.1667, 0.371], ["Ga", 0.5, 0.5, 0.371], ["Ga", 0.6667, 0.8333, 0.371], ["Ga", 0.5, 0.0, 0.371], ["Ga", 0.6667, 0.3333, 0.371], ["Ga", 0.8333, 0.6667, 0.371], ["Ga", 0.8333, 0.1667, 0.371], ["N", 0.1667, 0.6667, 0.3576], ["N", 0.3333, 1.0, 0.3576], ["N", 0.1667, 0.1667, 0.3576], ["N", 0.3333, 0.5, 0.3576], ["N", 0.5, 0.8333, 0.3576], ["N", 0.5, 0.3333, 0.3576], ["N", 0.6667, 0.6667, 0.3576], ["N", 0.8333, 1.0, 0.3576], ["N", 0.6667, 0.1667, 0.3576], ["N", 0.8333, 0.5, 0.3576], ["N", 0.0, 0.8333, 0.3576], ["N", 1.0, 0.3333, 0.3576], ["H", 0.3333, 1.0, 0.3361], ["H", 0.1667, 0.1667, 0.3361], ["H", 0.3333, 0.5, 0.3361], ["H", 0.5, 0.8333, 0.3361], ["H", 0.6667, 0.6667, 0.3361], ["H", 0.6667, 0.1667, 0.3361], ["H", 0.8333, 0.5, 0.3361], ["H", 0.0, 0.8333, 0.3361], ["H", 1.0, 0.3333, 0.3361], ["Ga", 0.9991, 0.495, 0.9997], ["Ga", 0.1638, 0.8288, 0.0016], ["Ga", 0.9967, 0.0007, 0.002], ["Ga", 0.1654, 0.327, 0.9976], ["Ga", 0.3313, 0.6609, 0.0009], ["Ga", 0.3273, 0.1635, 0.9973], ["Ga", 0.4981, 0.4983, 0.0003], ["Ga", 0.6643, 0.8279, 0.0006], ["Ga", 0.4956, 0.9933, 0.0004], ["Ga", 0.6658, 0.3274, 0.9982], ["Ga", 0.826, 0.6537, 0.0021], ["Ga", 0.8287, 0.161, 0.0023], ["N", 0.163, 0.663, 0.0139], ["N", 0.3289, 0.9981, 0.0128], ["N", 0.1658, 0.1642, 0.0141], ["N", 0.3286, 0.4943, 0.0134], ["N", 0.4982, 0.8285, 0.014], ["N", 0.4986, 0.3287, 0.0115], ["N", 0.6654, 0.6634, 0.0145], ["N", 0.8281, 0.996, 0.0154], ["N", 0.6611, 0.1602, 0.0136], ["N", 0.832, 0.4885, 0.0146], ["N", 0.9955, 0.828, 0.0122], ["N", 0.999, 0.3277, 0.0126], ["Ga", 0.1662, 0.6658, 0.0547], ["Ga", 0.3332, 0.001, 0.0541], ["Ga", 0.1676, 0.1675, 0.0543], ["Ga", 0.3324, 0.4988, 0.0541], ["Ga", 0.5003, 0.8329, 0.0545], ["Ga", 0.4999, 0.3323, 0.0533], ["Ga", 0.6661, 0.6665, 0.0549], ["Ga", 0.8323, 0.9994, 0.0554], ["Ga", 0.6658, 0.1662, 0.0545], ["Ga", 0.8332, 0.4974, 0.0548], ["Ga", 0.9994, 0.8328, 0.0544], ["Ga", 0.001, 0.3328, 0.054], ["N", 0.0, 0.5, 0.068], ["N", 0.1667, 0.8333, 0.068], ["N", 0.0, 0.0, 0.068], ["N", 0.1667, 0.3333, 0.068], ["N", 0.3333, 0.6667, 0.068], ["N", 0.3333, 0.1667, 0.068], ["N", 0.5, 0.5, 0.068], ["N", 0.6667, 0.8333, 0.068], ["N", 0.5, 0.0, 0.068], ["N", 0.6667, 0.3333, 0.068], ["N", 0.8333, 0.6667, 0.068], ["N", 0.8333, 0.1667, 0.068], ["Ga", 0.0, 0.5, 0.1091], ["Ga", 0.1667, 0.8333, 0.1091], ["Ga", 0.0, 0.0, 0.1091], ["Ga", 0.1667, 0.3333, 0.1091], ["Ga", 0.3333, 0.6667, 0.1091], ["Ga", 0.3333, 0.1667, 0.1091], ["Ga", 0.5, 0.5, 0.1091], ["Ga", 0.6667, 0.8333, 0.1091], ["Ga", 0.5, 0.0, 0.1091], ["Ga", 0.6667, 0.3333, 0.1091], ["Ga", 0.8333, 0.6667, 0.1091], ["Ga", 0.8333, 0.1667, 0.1091], ["N", 0.1667, 0.6667, 0.1225], ["N", 0.3333, 1.0, 0.1225], ["N", 0.1667, 0.1667, 0.1225], ["N", 0.3333, 0.5, 0.1225], ["N", 0.5, 0.8333, 0.1225], ["N", 0.5, 0.3333, 0.1225], ["N", 0.6667, 0.6667, 0.1225], ["N", 0.8333, 1.0, 0.1225], ["N", 0.6667, 0.1667, 0.1225], ["N", 0.8333, 0.5, 0.1225], ["N", 0.0, 0.8333, 0.1225], ["N", 1.0, 0.3333, 0.1225], ["Ga", 0.1667, 0.6667, 0.1636], ["Ga", 0.3333, 1.0, 0.1636], ["Ga", 0.1667, 0.1667, 0.1636], ["Ga", 0.3333, 0.5, 0.1636], ["Ga", 0.5, 0.8333, 0.1636], ["Ga", 0.5, 0.3333, 0.1636], ["Ga", 0.6667, 0.6667, 0.1636], ["Ga", 0.8333, 1.0, 0.1636], ["Ga", 0.6667, 0.1667, 0.1636], ["Ga", 0.8333, 0.5, 0.1636], ["Ga", 0.0, 0.8333, 0.1636], ["Ga", 1.0, 0.3333, 0.1636], ["N", 0.0, 0.5, 0.177], ["N", 0.1667, 0.8333, 0.177], ["N", 0.0, 0.0, 0.177], ["N", 0.1667, 0.3333, 0.177], ["N", 0.3333, 0.6667, 0.177], ["N", 0.3333, 0.1667, 0.177], ["N", 0.5, 0.5, 0.177], ["N", 0.6667, 0.8333, 0.177], ["N", 0.5, 0.0, 0.177], ["N", 0.6667, 0.3333, 0.177], ["N", 0.8333, 0.6667, 0.177], ["N", 0.8333, 0.1667, 0.177], ["Ga", 0.0, 0.5, 0.2181], ["Ga", 0.1667, 0.8333, 0.2181], ["Ga", 0.0, 0.0, 0.2181], ["Ga", 0.1667, 0.3333, 0.2181], ["Ga", 0.3333, 0.6667, 0.2181], ["Ga", 0.3333, 0.1667, 0.2181], ["Ga", 0.5, 0.5, 0.2181], ["Ga", 0.6667, 0.8333, 0.2181], ["Ga", 0.5, 0.0, 0.2181], ["Ga", 0.6667, 0.3333, 0.2181], ["Ga", 0.8333, 0.6667, 0.2181], ["Ga", 0.8333, 0.1667, 0.2181], ["N", 0.1667, 0.6667, 0.2316], ["N", 0.3333, 1.0, 0.2316], ["N", 0.1667, 0.1667, 0.2316], ["N", 0.3333, 0.5, 0.2316], ["N", 0.5, 0.8333, 0.2316], ["N", 0.5, 0.3333, 0.2316], ["N", 0.6667, 0.6667, 0.2316], ["N", 0.8333, 1.0, 0.2316], ["N", 0.6667, 0.1667, 0.2316], ["N", 0.8333, 0.5, 0.2316], ["N", 0.0, 0.8333, 0.2316], ["N", 1.0, 0.3333, 0.2316], ["H", 0.3333, 1.0, 0.253], ["H", 0.1667, 0.1667, 0.253], ["H", 0.3333, 0.5, 0.253], ["H", 0.5, 0.8333, 0.253], ["H", 0.6667, 0.6667, 0.253], ["H", 0.6667, 0.1667, 0.253], ["H", 0.8333, 0.5, 0.253], ["H", 0.0, 0.8333, 0.253], ["H", 1.0, 0.3333, 0.253], ["Si", 0.9418, 0.7429, 0.7302], ["O", 0.7393, 0.5783, 0.8423], ["O", 0.235, 0.5932, 0.7518], ["Si", 0.8046, 0.6235, 0.9356], ["O", 0.0333, 0.0564, 0.6283], ["O", 0.216, 0.2503, 0.676], ["O", 0.3883, 0.841, 0.7731], ["O", 0.2201, 0.6894, 0.6993], ["O", 0.8439, 0.01, 0.9182], ["Si", 0.1094, 0.1455, 0.6995], ["O", 0.4699, 0.6377, 0.9174], ["O", 0.5346, 0.0834, 0.7941], ["Si", 0.7367, 0.5009, 0.8132], ["Si", 0.026, 0.4995, 0.8136], ["Si", 0.1326, 0.9035, 0.6886], ["Si", 0.9816, 0.0565, 0.8993], ["O", 0.3575, 0.628, 0.8632], ["O", 0.7259, 0.3794, 0.627], ["O", 0.0201, 0.3901, 0.7897], ["Ge", 0.1019, 0.2029, 0.8483], ["Si", 0.2831, 0.0837, 0.7377], ["O", 0.857, 0.3284, 0.9162], ["Si", 0.4104, 0.0297, 0.6623], ["O", 0.6281, 0.0952, 0.9125], ["O", 0.9752, 0.0303, 0.9653], ["O", 0.7732, 0.6425, 0.7271], ["O", 0.9711, 0.159, 0.7012], ["O", 0.9692, 0.148, 0.8736], ["O", 0.4611, 0.7819, 0.7252], ["O", 0.9505, 0.6156, 0.9206], ["O", 0.7792, 0.9372, 0.7277], ["O", 0.928, 0.1069, 0.7686], ["O", 0.4414, 0.2002, 0.7309], ["Ge", 0.7249, 0.2098, 0.9387], ["O", 0.7513, 0.8343, 0.7778], ["O", 0.2352, 0.938, 0.6617], ["O", 0.5131, 0.4286, 0.7013], ["O", 0.1277, 0.1444, 0.9161], ["O", 0.9675, 0.9165, 0.8841], ["Si", 0.7187, 0.5255, 0.6379], ["O", 0.7988, 0.1766, 0.8076], ["O", 0.2911, 0.1536, 0.9594], ["O", 0.197, 0.3535, 0.6252], ["O", 0.3356, 0.8107, 0.9159], ["O", 0.3263, 0.1832, 0.6271], ["O", 0.1867, 0.155, 0.7297], ["O", 0.9836, 0.4293, 0.7238], ["Si", 0.5727, 0.0477, 0.8809], ["O", 0.6391, 0.8166, 0.6291], ["Si", 0.1838, 0.7883, 0.8332], ["Ge", 0.5016, 0.7209, 0.8852], ["O", 0.155, 0.6599, 0.8127], ["Ge", 0.0663, 0.805, 0.9307], ["O", 0.1703, 0.9026, 0.9038], ["O", 0.5145, 0.5392, 0.9638], ["O", 0.907, 0.7975, 0.9355], ["O", 0.2348, 0.7734, 0.8644], ["O", 0.5696, 0.4984, 0.6268], ["Si", 0.8026, 0.0497, 0.7038], ["O", 0.7472, 0.5224, 0.6706], ["O", 0.801, 0.1303, 0.9612], ["O", 0.6597, 0.5518, 0.9193], ["Si", 0.3419, 0.8226, 0.95], ["Si", 0.8619, 0.3531, 0.6385], ["O", 0.4698, 0.0208, 0.6317], ["O", 0.0562, 0.2066, 0.8142], ["Si", 0.3959, 0.7186, 0.7558], ["O", 0.7194, 0.9674, 0.6759], ["O", 0.7462, 0.1509, 0.7149], ["O", 0.5854, 0.6995, 0.8196], ["Si", 0.3764, 0.9681, 0.7872], ["Si", 0.862, 0.946, 0.7562], ["Ge", 0.0044, 0.4782, 0.9268], ["Si", 0.5288, 0.2882, 0.704], ["O", 0.7985, 0.5781, 0.967], ["O", 0.2315, 0.9524, 0.7166], ["O", 0.695, 0.8547, 0.9626], ["O", 0.4161, 0.0291, 0.8806], ["O", 0.0316, 0.4918, 0.9619], ["O", 0.6581, 0.2856, 0.9602], ["O", 0.8474, 0.6632, 0.6244], ["Si", 0.6244, 0.6841, 0.7874], ["O", 0.3272, 0.6853, 0.9632], ["O", 0.8896, 0.5163, 0.8088], ["O", 0.2912, 0.0255, 0.7686], ["O", 0.5546, 0.8944, 0.8767], ["O", 0.6803, 0.5693, 0.7888], ["O", 0.0276, 0.6785, 0.7465], ["Si", 0.6241, 0.8107, 0.6626], ["O", 0.8695, 0.3514, 0.6715], ["O", 0.8254, 0.2051, 0.6257], ["O", 0.1802, 0.8177, 0.9584], ["O", 0.6785, 0.7174, 0.6783], ["Ge", 0.1883, 0.4911, 0.8692], ["O", 0.6918, 0.358, 0.7138], ["Si", 0.8285, 0.9947, 0.9518], ["O", 0.2305, 0.36, 0.8619], ["Ge", 0.6548, 0.1866, 0.8192], ["O", 0.4423, 0.9456, 0.6866], ["O", 0.2986, 0.9252, 0.8174], ["O", 0.1827, 0.3234, 0.9596], ["Ge", 0.1895, 0.2054, 0.6401], ["O", 0.0465, 0.7984, 0.8408], ["O", 0.9978, 0.487, 0.6257], ["Ge", 0.1147, 0.6013, 0.7292], ["Si", 0.3911, 0.7863, 0.6955], ["O", 0.4569, 0.7366, 0.6705], ["O", 0.1375, 0.5117, 0.9032], ["O", 0.487, 0.6529, 0.7692], ["Ge", 0.6749, 0.5807, 0.6963], ["O", 0.1416, 0.0681, 0.8451], ["O", 0.4619, 0.9675, 0.9621], ["O", 0.6549, 0.7205, 0.8771], ["O", 0.4808, 0.1886, 0.6759], ["Ge", 0.8268, 0.3268, 0.7065], ["Si", 0.2928, 0.8801, 0.8905], ["Si", 0.2426, 0.2444, 0.9403], ["O", 0.3786, 0.3639, 0.9223], ["Ge", 0.7124, 0.7214, 0.8439], ["O", 0.0538, 0.9921, 0.6861], ["Si", 0.5014, 0.5199, 0.9309], ["Si", 0.0083, 0.9142, 0.8512], ["O", 0.0008, 0.7536, 0.6977], ["Si", 0.9476, 0.2182, 0.7938], ["O", 0.9666, 0.8845, 0.747], ["O", 0.0484, 0.4519, 0.8454], ["O", 0.6538, 0.1491, 0.8549], ["O", 0.6354, 0.3337, 0.8159], ["O", 0.8655, 0.8749, 0.8342]]}, "structure_after_r2scan": {"lattice_angstrom": [[9.567, 5.524, 0.0], [-9.567, 5.524, 0.0], [0.0, 0.0, 47.625]], "sites_fractional": [["Ga", 0.0006, 0.5003, 0.5883], ["Ga", 0.1692, 0.84, 0.5839], ["Ga", 0.0079, 0.0141, 0.5913], ["Ga", 0.17, 0.3389, 0.5884], ["Ga", 0.3405, 0.6712, 0.5841], ["Ga", 0.335, 0.1738, 0.5896], ["Ga", 0.5122, 0.5032, 0.5911], ["Ga", 0.67, 0.8351, 0.5917], ["Ga", 0.5001, 0.0082, 0.5936], ["Ga", 0.6727, 0.3369, 0.5875], ["Ga", 0.8379, 0.6721, 0.5872], ["Ga", 0.8369, 0.1706, 0.589], ["N", 0.1708, 0.6712, 0.5764], ["N", 0.3365, 0.0052, 0.5762], ["N", 0.1712, 0.1733, 0.5742], ["N", 0.3447, 0.507, 0.5762], ["N", 0.5039, 0.843, 0.5776], ["N", 0.5048, 0.3353, 0.5754], ["N", 0.6701, 0.6727, 0.5753], ["N", 0.8347, 0.0016, 0.5771], ["N", 0.6646, 0.1659, 0.5761], ["N", 0.838, 0.5042, 0.5737], ["N", 0.0046, 0.8431, 0.5761], ["N", 0.0042, 0.3368, 0.5743], ["Ga", 0.1658, 0.6658, 0.5337], ["Ga", 0.3361, 0.003, 0.5347], ["Ga", 0.1669, 0.1669, 0.5345], ["Ga", 0.3351, 0.4989, 0.5346], ["Ga", 0.5031, 0.8372, 0.5353], ["Ga", 0.5005, 0.3337, 0.5349], ["Ga", 0.6661, 0.6673, 0.535], ["Ga", 0.8337, 0.0001, 0.5357], ["Ga", 0.6662, 0.1664, 0.5352], ["Ga", 0.8333, 0.5, 0.5339], ["Ga", 0.9991, 0.8353, 0.5344], ["Ga", 0.0003, 0.3328, 0.5343], ["N", 0.0, 0.5, 0.5212], ["N", 0.1667, 0.8333, 0.5212], ["N", 0.0, 0.0, 0.5212], ["N", 0.1667, 0.3333, 0.5212], ["N", 0.3333, 0.6667, 0.5212], ["N", 0.3333, 0.1667, 0.5212], ["N", 0.5, 0.5, 0.5212], ["N", 0.6667, 0.8333, 0.5212], ["N", 0.5, 0.0, 0.5212], ["N", 0.6667, 0.3333, 0.5212], ["N", 0.8333, 0.6667, 0.5212], ["N", 0.8333, 0.1667, 0.5212], ["Ga", 0.0, 0.5, 0.4801], ["Ga", 0.1667, 0.8333, 0.4801], ["Ga", 0.0, 0.0, 0.4801], ["Ga", 0.1667, 0.3333, 0.4801], ["Ga", 0.3333, 0.6667, 0.4801], ["Ga", 0.3333, 0.1667, 0.4801], ["Ga", 0.5, 0.5, 0.4801], ["Ga", 0.6667, 0.8333, 0.4801], ["Ga", 0.5, 0.0, 0.4801], ["Ga", 0.6667, 0.3333, 0.4801], ["Ga", 0.8333, 0.6667, 0.4801], ["Ga", 0.8333, 0.1667, 0.4801], ["N", 0.1667, 0.6667, 0.4666], ["N", 0.3333, 1.0, 0.4666], ["N", 0.1667, 0.1667, 0.4666], ["N", 0.3333, 0.5, 0.4666], ["N", 0.5, 0.8333, 0.4666], ["N", 0.5, 0.3333, 0.4666], ["N", 0.6667, 0.6667, 0.4666], ["N", 0.8333, 1.0, 0.4666], ["N", 0.6667, 0.1667, 0.4666], ["N", 0.8333, 0.5, 0.4666], ["N", 0.0, 0.8333, 0.4666], ["N", 1.0, 0.3333, 0.4666], ["Ga", 0.1667, 0.6667, 0.4255], ["Ga", 0.3333, 1.0, 0.4255], ["Ga", 0.1667, 0.1667, 0.4255], ["Ga", 0.3333, 0.5, 0.4255], ["Ga", 0.5, 0.8333, 0.4255], ["Ga", 0.5, 0.3333, 0.4255], ["Ga", 0.6667, 0.6667, 0.4255], ["Ga", 0.8333, 1.0, 0.4255], ["Ga", 0.6667, 0.1667, 0.4255], ["Ga", 0.8333, 0.5, 0.4255], ["Ga", 0.0, 0.8333, 0.4255], ["Ga", 1.0, 0.3333, 0.4255], ["N", 0.0, 0.5, 0.4121], ["N", 0.1667, 0.8333, 0.4121], ["N", 0.0, 0.0, 0.4121], ["N", 0.1667, 0.3333, 0.4121], ["N", 0.3333, 0.6667, 0.4121], ["N", 0.3333, 0.1667, 0.4121], ["N", 0.5, 0.5, 0.4121], ["N", 0.6667, 0.8333, 0.4121], ["N", 0.5, 0.0, 0.4121], ["N", 0.6667, 0.3333, 0.4121], ["N", 0.8333, 0.6667, 0.4121], ["N", 0.8333, 0.1667, 0.4121], ["Ga", 0.0, 0.5, 0.371], ["Ga", 0.1667, 0.8333, 0.371], ["Ga", 0.0, 0.0, 0.371], ["Ga", 0.1667, 0.3333, 0.371], ["Ga", 0.3333, 0.6667, 0.371], ["Ga", 0.3333, 0.1667, 0.371], ["Ga", 0.5, 0.5, 0.371], ["Ga", 0.6667, 0.8333, 0.371], ["Ga", 0.5, 0.0, 0.371], ["Ga", 0.6667, 0.3333, 0.371], ["Ga", 0.8333, 0.6667, 0.371], ["Ga", 0.8333, 0.1667, 0.371], ["N", 0.1667, 0.6667, 0.3576], ["N", 0.3333, 1.0, 0.3576], ["N", 0.1667, 0.1667, 0.3576], ["N", 0.3333, 0.5, 0.3576], ["N", 0.5, 0.8333, 0.3576], ["N", 0.5, 0.3333, 0.3576], ["N", 0.6667, 0.6667, 0.3576], ["N", 0.8333, 1.0, 0.3576], ["N", 0.6667, 0.1667, 0.3576], ["N", 0.8333, 0.5, 0.3576], ["N", 0.0, 0.8333, 0.3576], ["N", 1.0, 0.3333, 0.3576], ["H", 0.3333, 1.0, 0.3361], ["H", 0.1667, 0.1667, 0.3361], ["H", 0.3333, 0.5, 0.3361], ["H", 0.5, 0.8333, 0.3361], ["H", 0.6667, 0.6667, 0.3361], ["H", 0.6667, 0.1667, 0.3361], ["H", 0.8333, 0.5, 0.3361], ["H", 0.0, 0.8333, 0.3361], ["H", 1.0, 0.3333, 0.3361], ["Ga", 0.9988, 0.4946, 0.9996], ["Ga", 0.1632, 0.8287, 0.0014], ["Ga", 0.9957, 0.0009, 0.0019], ["Ga", 0.1651, 0.327, 0.9976], ["Ga", 0.3307, 0.6608, 0.0006], ["Ga", 0.3261, 0.1628, 0.9974], ["Ga", 0.4977, 0.4982, 0.0001], ["Ga", 0.663, 0.8273, 0.0009], ["Ga", 0.4944, 0.9928, 0.0], ["Ga", 0.6654, 0.3277, 0.998], ["Ga", 0.8255, 0.6537, 0.0023], ["Ga", 0.8274, 0.1605, 0.0021], ["N", 0.1623, 0.6629, 0.0137], ["N", 0.3283, 0.9977, 0.0127], ["N", 0.1649, 0.164, 0.0141], ["N", 0.328, 0.4943, 0.0134], ["N", 0.4973, 0.8285, 0.014], ["N", 0.498, 0.3285, 0.0114], ["N", 0.6644, 0.663, 0.0145], ["N", 0.8271, 0.9961, 0.0155], ["N", 0.6602, 0.1599, 0.0134], ["N", 0.8319, 0.4885, 0.0145], ["N", 0.9952, 0.8282, 0.012], ["N", 0.9982, 0.3272, 0.0124], ["Ga", 0.1661, 0.6658, 0.0546], ["Ga", 0.333, 0.0009, 0.054], ["Ga", 0.1675, 0.1676, 0.0543], ["Ga", 0.3322, 0.4989, 0.0541], ["Ga", 0.5, 0.8329, 0.0545], ["Ga", 0.4998, 0.3325, 0.0532], ["Ga", 0.6658, 0.6664, 0.0549], ["Ga", 0.8321, 0.9995, 0.0554], ["Ga", 0.6655, 0.166, 0.0543], ["Ga", 0.8331, 0.4972, 0.0547], ["Ga", 0.9995, 0.8329, 0.0544], ["Ga", 0.0008, 0.3327, 0.0539], ["N", 0.0, 0.5, 0.068], ["N", 0.1667, 0.8333, 0.068], ["N", 0.0, 0.0, 0.068], ["N", 0.1667, 0.3333, 0.068], ["N", 0.3333, 0.6667, 0.068], ["N", 0.3333, 0.1667, 0.068], ["N", 0.5, 0.5, 0.068], ["N", 0.6667, 0.8333, 0.068], ["N", 0.5, 0.0, 0.068], ["N", 0.6667, 0.3333, 0.068], ["N", 0.8333, 0.6667, 0.068], ["N", 0.8333, 0.1667, 0.068], ["Ga", 0.0, 0.5, 0.1091], ["Ga", 0.1667, 0.8333, 0.1091], ["Ga", 0.0, 0.0, 0.1091], ["Ga", 0.1667, 0.3333, 0.1091], ["Ga", 0.3333, 0.6667, 0.1091], ["Ga", 0.3333, 0.1667, 0.1091], ["Ga", 0.5, 0.5, 0.1091], ["Ga", 0.6667, 0.8333, 0.1091], ["Ga", 0.5, 0.0, 0.1091], ["Ga", 0.6667, 0.3333, 0.1091], ["Ga", 0.8333, 0.6667, 0.1091], ["Ga", 0.8333, 0.1667, 0.1091], ["N", 0.1667, 0.6667, 0.1225], ["N", 0.3333, 1.0, 0.1225], ["N", 0.1667, 0.1667, 0.1225], ["N", 0.3333, 0.5, 0.1225], ["N", 0.5, 0.8333, 0.1225], ["N", 0.5, 0.3333, 0.1225], ["N", 0.6667, 0.6667, 0.1225], ["N", 0.8333, 1.0, 0.1225], ["N", 0.6667, 0.1667, 0.1225], ["N", 0.8333, 0.5, 0.1225], ["N", 0.0, 0.8333, 0.1225], ["N", 1.0, 0.3333, 0.1225], ["Ga", 0.1667, 0.6667, 0.1636], ["Ga", 0.3333, 1.0, 0.1636], ["Ga", 0.1667, 0.1667, 0.1636], ["Ga", 0.3333, 0.5, 0.1636], ["Ga", 0.5, 0.8333, 0.1636], ["Ga", 0.5, 0.3333, 0.1636], ["Ga", 0.6667, 0.6667, 0.1636], ["Ga", 0.8333, 1.0, 0.1636], ["Ga", 0.6667, 0.1667, 0.1636], ["Ga", 0.8333, 0.5, 0.1636], ["Ga", 0.0, 0.8333, 0.1636], ["Ga", 1.0, 0.3333, 0.1636], ["N", 0.0, 0.5, 0.177], ["N", 0.1667, 0.8333, 0.177], ["N", 0.0, 0.0, 0.177], ["N", 0.1667, 0.3333, 0.177], ["N", 0.3333, 0.6667, 0.177], ["N", 0.3333, 0.1667, 0.177], ["N", 0.5, 0.5, 0.177], ["N", 0.6667, 0.8333, 0.177], ["N", 0.5, 0.0, 0.177], ["N", 0.6667, 0.3333, 0.177], ["N", 0.8333, 0.6667, 0.177], ["N", 0.8333, 0.1667, 0.177], ["Ga", 0.0, 0.5, 0.2181], ["Ga", 0.1667, 0.8333, 0.2181], ["Ga", 0.0, 0.0, 0.2181], ["Ga", 0.1667, 0.3333, 0.2181], ["Ga", 0.3333, 0.6667, 0.2181], ["Ga", 0.3333, 0.1667, 0.2181], ["Ga", 0.5, 0.5, 0.2181], ["Ga", 0.6667, 0.8333, 0.2181], ["Ga", 0.5, 0.0, 0.2181], ["Ga", 0.6667, 0.3333, 0.2181], ["Ga", 0.8333, 0.6667, 0.2181], ["Ga", 0.8333, 0.1667, 0.2181], ["N", 0.1667, 0.6667, 0.2316], ["N", 0.3333, 1.0, 0.2316], ["N", 0.1667, 0.1667, 0.2316], ["N", 0.3333, 0.5, 0.2316], ["N", 0.5, 0.8333, 0.2316], ["N", 0.5, 0.3333, 0.2316], ["N", 0.6667, 0.6667, 0.2316], ["N", 0.8333, 1.0, 0.2316], ["N", 0.6667, 0.1667, 0.2316], ["N", 0.8333, 0.5, 0.2316], ["N", 0.0, 0.8333, 0.2316], ["N", 1.0, 0.3333, 0.2316], ["H", 0.3333, 1.0, 0.253], ["H", 0.1667, 0.1667, 0.253], ["H", 0.3333, 0.5, 0.253], ["H", 0.5, 0.8333, 0.253], ["H", 0.6667, 0.6667, 0.253], ["H", 0.6667, 0.1667, 0.253], ["H", 0.8333, 0.5, 0.253], ["H", 0.0, 0.8333, 0.253], ["H", 1.0, 0.3333, 0.253], ["Si", 0.9406, 0.7347, 0.7288], ["O", 0.7448, 0.5781, 0.8397], ["O", 0.2318, 0.5844, 0.7509], ["Si", 0.7991, 0.6214, 0.9359], ["O", 0.033, 0.0564, 0.6283], ["O", 0.2147, 0.2459, 0.6763], ["O", 0.3864, 0.8305, 0.7731], ["O", 0.216, 0.6769, 0.6979], ["O", 0.8379, 0.0042, 0.9182], ["Si", 0.1064, 0.1373, 0.6991], ["O", 0.4621, 0.6301, 0.9163], ["O", 0.5271, 0.0785, 0.7929], ["Si", 0.7296, 0.4896, 0.8116], ["Si", 0.0182, 0.4897, 0.8121], ["Si", 0.1303, 0.896, 0.6872], ["Si", 0.9757, 0.0508, 0.8993], ["O", 0.3496, 0.626, 0.8621], ["O", 0.7247, 0.3737, 0.6269], ["O", 0.0187, 0.3806, 0.7889], ["Ge", 0.0949, 0.1986, 0.8486], ["Si", 0.2782, 0.0725, 0.7369], ["O", 0.8531, 0.3217, 0.9159], ["Si", 0.4082, 0.0219, 0.6616], ["O", 0.6184, 0.0935, 0.9116], ["O", 0.9696, 0.0277, 0.9654], ["O", 0.772, 0.6331, 0.7265], ["O", 0.9668, 0.1484, 0.7009], ["O", 0.9631, 0.1436, 0.874], ["O", 0.4565, 0.7757, 0.7242], ["O", 0.9429, 0.6108, 0.9208], ["O", 0.7743, 0.9266, 0.7274], ["O", 0.924, 0.0945, 0.7684], ["O", 0.4364, 0.1905, 0.7305], ["Ge", 0.7184, 0.2043, 0.9381], ["O", 0.7523, 0.8193, 0.7769], ["O", 0.2329, 0.9295, 0.6603], ["O", 0.5105, 0.4192, 0.7011], ["O", 0.1214, 0.1378, 0.9164], ["O", 0.9615, 0.9107, 0.8841], ["Si", 0.7171, 0.5195, 0.6377], ["O", 0.7913, 0.1697, 0.8055], ["O", 0.2859, 0.1493, 0.9597], ["O", 0.198, 0.3536, 0.6256], ["O", 0.3311, 0.8071, 0.9155], ["O", 0.3251, 0.181, 0.6273], ["O", 0.1811, 0.1436, 0.7294], ["O", 0.9792, 0.4186, 0.7239], ["Si", 0.5679, 0.0389, 0.88], ["O", 0.6396, 0.8077, 0.6288], ["Si", 0.1745, 0.7807, 0.8323], ["Ge", 0.4958, 0.7113, 0.8839], ["O", 0.143, 0.652, 0.8116], ["Ge", 0.0614, 0.8011, 0.9301], ["O", 0.1663, 0.8983, 0.9033], ["O", 0.502, 0.5357, 0.9636], ["O", 0.9034, 0.7948, 0.9359], ["O", 0.2211, 0.7626, 0.8639], ["O", 0.5683, 0.4932, 0.6268], ["Si", 0.7986, 0.0393, 0.7035], ["O", 0.7445, 0.5139, 0.6704], ["O", 0.7943, 0.1255, 0.9609], ["O", 0.6536, 0.548, 0.9198], ["Si", 0.3382, 0.8213, 0.9494], ["Si", 0.8613, 0.3488, 0.6385], ["O", 0.4697, 0.0158, 0.6311], ["O", 0.0436, 0.1942, 0.8147], ["Si", 0.3925, 0.7101, 0.7548], ["O", 0.7166, 0.9579, 0.6754], ["O", 0.742, 0.1404, 0.7145], ["O", 0.581, 0.6903, 0.8177], ["Si", 0.3708, 0.957, 0.7865], ["Si", 0.8597, 0.935, 0.7555], ["Ge", 0.9981, 0.4735, 0.9263], ["Si", 0.5254, 0.2786, 0.7038], ["O", 0.7887, 0.5762, 0.9674], ["O", 0.2292, 0.9444, 0.715], ["O", 0.6904, 0.8513, 0.9628], ["O", 0.4103, 0.0169, 0.8786], ["O", 0.0251, 0.4893, 0.9615], ["O", 0.6583, 0.2852, 0.9599], ["O", 0.8458, 0.6578, 0.6246], ["Si", 0.6195, 0.6715, 0.7857], ["O", 0.3236, 0.6849, 0.9631], ["O", 0.879, 0.4993, 0.8057], ["O", 0.2832, 0.0102, 0.7674], ["O", 0.5564, 0.8878, 0.8774], ["O", 0.6677, 0.5514, 0.7871], ["O", 0.0276, 0.6715, 0.7449], ["Si", 0.622, 0.8012, 0.6622], ["O", 0.8679, 0.3453, 0.6715], ["O", 0.8272, 0.2014, 0.6257], ["O", 0.1769, 0.8164, 0.958], ["O", 0.6751, 0.7084, 0.6785], ["Ge", 0.18, 0.4889, 0.8681], ["O", 0.688, 0.3472, 0.7138], ["Si", 0.8231, 0.991, 0.9517], ["O", 0.2223, 0.3573, 0.8617], ["Ge", 0.6479, 0.1775, 0.8181], ["O", 0.438, 0.935, 0.6854], ["O", 0.2945, 0.9154, 0.8168], ["O", 0.1776, 0.3189, 0.9596], ["Ge", 0.1891, 0.2047, 0.6402], ["O", 0.0406, 0.797, 0.8397], ["O", 0.9965, 0.4838, 0.6259], ["Ge", 0.112, 0.591, 0.728], ["Si", 0.3867, 0.7756, 0.6943], ["O", 0.4545, 0.7268, 0.6696], ["O", 0.1298, 0.5108, 0.9022], ["O", 0.4847, 0.6444, 0.7673], ["Ge", 0.6716, 0.5711, 0.696], ["O", 0.137, 0.0655, 0.8458], ["O", 0.459, 0.9659, 0.9618], ["O", 0.6426, 0.7005, 0.8751], ["O", 0.4777, 0.1793, 0.6758], ["Ge", 0.823, 0.3166, 0.7063], ["Si", 0.2855, 0.8717, 0.8896], ["Si", 0.2372, 0.239, 0.9403], ["O", 0.3735, 0.3574, 0.9223], ["Ge", 0.7084, 0.7145, 0.8421], ["O", 0.0534, 0.9864, 0.6848], ["Si", 0.4943, 0.5148, 0.9307], ["Si", 0.0025, 0.9113, 0.851], ["O", 0.998, 0.7462, 0.6962], ["Si", 0.9415, 0.2082, 0.7929], ["O", 0.9658, 0.8763, 0.7456], ["O", 0.0389, 0.4454, 0.8443], ["O", 0.6498, 0.1365, 0.8536], ["O", 0.6277, 0.3244, 0.8173], ["O", 0.8589, 0.8741, 0.8345]]}, "definitions": "The barrier for holes is the channel's valence edge less the insulator's, and that for electrons is the insulator's conduction edge less the channel's. By our own rule, the glass's valence edge passes over one filled level for every 20 anions, which in oxides usually puts it 0.2 to 0.7 eV under the highest, and with nitrogen can put it further. Its conduction edge passes over up to as many empty levels that are spread over fewer than ten atoms.", "run_times": ["r²SCAN and HSE06 on the channel's crystal (4 atoms): 11 s on 16 vCPUs (Intel Xeon).", "melt, quench and vibrations of the glass with PET-MAD, 6 runs (120 atoms): 1,180 to 2,224 s each on 4 vCPUs (AMD EPYC, Intel Xeon).", "r²SCAN relaxation of the glass in the DFT code, 6 runs (120 atoms): 95 to 246 s each on 16 vCPUs (AMD EPYC, Intel Xeon).", "levels of the glass in the DFT code, once with HSE06 and twice with dielectric-dependent PBE0, 6 runs (120 atoms): 286 to 622 s each on 16 vCPUs (AMD EPYC).", "melt and quench of the insulator on the channel with PET-MAD, 10 runs (297 atoms): 707 to 2,420 s each on 16 vCPUs (AMD EPYC, Intel Xeon).", "r²SCAN relaxation of the stack in the DFT code, 10 runs (387 atoms): 380 to 1,516 s each on 16 vCPUs (AMD EPYC, Intel Xeon)."]}